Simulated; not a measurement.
{"formula": "CrMnRh2", "space_group": "P4/mmm", "property": "Bader charges", "method": {"name": "r²SCAN, with Bader's analysis of the density", "program": "our DFT code", "known_error": "In our tests on over 100 crystals, our DFT code's and VASP's mean charges of an element differed by 0.01 e in the median, and by about 0.3 e at most, in perchlorates, where our DFT code's match a calculation with all the electrons."}, "notes": ["A Bader charge is not an oxidation state: in a salt it's usually smaller, and in an alloy it also counts how the atoms share the space.", "Our own script averages the atoms' charges, and gives any maximum of the density on a bond between two like atoms of a non-metal or metalloid to those atoms.", "Electrons between the atoms, as in an electride, count as an atom's unless the density has a maximum there.", "The remaining notes are on the crystal's structure and ground state.", "r²SCAN can give a metal moments that are too large, or that the real one lacks, and can choose the wrong order."], "values": {"mean_charges_e": {"Cr": 0.84, "Mn": 0.69, "Rh": -0.77}, "mean_basin_volumes_Å3": {"Cr": 10.4, "Mn": 10.6, "Rh": 16.7}}, "structure": {"cell": {"a": 3.871, "c": 3.636}, "sites": [["Cr", "1a", 0, 0, 0], ["Mn", "1c", 0.5, 0.5, 0], ["Rh", "2e", 0, 0.5, 0.5]], "relaxed_in": "r²SCAN", "starting_structure": "a calculated one from the Alexandria database"}, "ground_state": {"method": "r²SCAN", "program": "our DFT code", "energy_above_hull_meV_per_atom": 0, "magnetic_order": "ferrimagnetic"}, "run_times": {"this_property": ["Our DFT code, r²SCAN single point with Bader charges (4 atoms, 3,744 k-points, spin-polarised): 80 s on 4 vCPUs (AMD EPYC)."]}}